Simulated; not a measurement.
{"formula": "V14FeRu", "space_group": "P4/mmm", "property": "orbital make-up of the electronic states", "method": {"name": "r²SCAN, with Löwdin's projections of the states", "program": "our DFT code", "known_error": "In our tests on 61 crystals, our DFT code and VASP agreed within 0.05 eV on a centre and 1 point on a share nine times in ten, but another choice of orbitals often changes a share by 10 to 60% of itself, and typically moves a centre by 0.1 eV, or by 0.3 for an early metal's d and 0.7 for a metal's p."}, "notes": ["Our DFT code projects the states on free atoms' orbitals, made orthogonal by Löwdin's method, and our own script averages over energy, so counts and shares are approximate.", "A shell's centre is the mean energy of the middle 80% of its filled states, over all its element's atoms, and its marks are the means around their 10% and 90% points. Its count includes its share of the bonds, so a formally empty shell has one too.", "Energies are from the Fermi level, and states are counted down to −12 eV, or −17 for V 3d. A shell may have gaps between its marks, so its centre is a mean and needn't be a level. Weight in a distant band can pull a mark far out, and the centre too.", "Densities of states are of both spins, and are converged to about 5%, except beside narrow peaks and in dips. Those at the Fermi level are averaged over about 0.1 eV, so beside a steep edge they take in its tail.", "The rest of the states lies in shells that aren't named, such as most elements' outer s, or in no orbital, as between the atoms. Most metals' empty p shells aren't projected on, so their neighbours' counts and shares take in part of that weight.", "The remaining notes are on the crystal's structure and ground state.", "r²SCAN puts the magnetic metals Cr, Fe and Co too low in energy beside many of their compounds, so one that has been made can seem unstable, most of all where that element is among its competing phases.", "r²SCAN can give a metal moments that are too large, or that the real one lacks, and can choose the wrong order."], "values": {"filled_shells": {"V 3d": {"electrons_per_atom": 4.0, "centre_eV": -1.44, "lower_mark_eV": -3.3, "upper_mark_eV": -0.3}, "Fe 3d": {"electrons_per_atom": 6.8, "centre_eV": -2.13, "lower_mark_eV": -3.3, "upper_mark_eV": -0.7}, "Ru 4d": {"electrons_per_atom": 7.3, "centre_eV": -3.18, "lower_mark_eV": -4.1, "upper_mark_eV": -1.4}}, "states_at_the_fermi_level_per_eV_per_atom": 1.21, "mean_states_per_eV_per_atom_in_ranges_from_the_fermi_level": {"−1.5 to 0 eV": 1.6, "−0.3 to 0 eV": 1.48, "0 to 0.3 eV": 0.92, "0 to 1.5 eV": 0.78}, "shares_at_the_fermi_level_percent": {"V 3d": 82, "Fe 3d": 3, "Ru 4d": 2, "the rest": 12}, "states_at_the_fermi_level_per_eV_per_atom_of_its_element": {"V 3d": 1.14, "Fe 3d": 0.58, "Ru 4d": 0.39}}, "structure": {"cell": {"a": 5.909, "c": 5.965}, "sites": [["V", "1a", 0, 0, 0], ["V", "1c", 0.5, 0.5, 0], ["V", "2e", 0, 0.5, 0.5], ["V", "2f", 0, 0.5, 0], ["V", "8r", 0.2483, 0.2483, 0.2526], ["Fe", "1b", 0, 0, 0.5], ["Ru", "1d", 0.5, 0.5, 0.5]], "relaxed_in": "r²SCAN", "starting_structure": "a calculated one from the Alexandria database"}, "ground_state": {"method": "r²SCAN", "program": "our DFT code", "energy_above_hull_meV_per_atom": 14, "magnetic_order": "ferrimagnetic"}, "notes_on_the_results": {"notes": ["Within 1.5 eV of the Fermi level the density of states, per eV and atom and averaged over about 0.1 eV, is highest (1.87) at −0.40 eV. It stays above half of that from −1.73 to +0.13 eV, which reaches beyond those 1.5 eV. Within 1.5 eV of the Fermi level it is lowest (0.54) at +0.45 eV."]}, "run_times": {"this_property": ["Our DFT code, r²SCAN single point with density of states (16 atoms, 6×6×6 k-mesh, 11×11×11 k-mesh for the density of states, spin-polarised): 1.9 min on 16 vCPUs (AMD EPYC)."]}}